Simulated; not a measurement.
{"formula": "CaRh2P2", "space_group": "I4/mmm", "property": "electric field gradients and quadrupole couplings", "method": {"name": "r²SCAN", "program": "dft", "known_error": "In our tests on 74 crystals, 83 quadrupole couplings of various elements lay typically 10% from the measured ones, and within 25% four times in five, though small ones can be far off."}, "notes": ["The gradients are for atoms at rest. Vzz is the tensor's principal value of largest size. A coupling is the size of eQVzz/h, for the isotope's tabulated quadrupole moment Q (Stone, IAEA, INDC(NDS)-0833, 2021).", "The remaining notes are on the crystal's structure and ground state.", "A real form can lie above another if it is made at high pressure or temperature. DFT can also misrank two forms, as r²SCAN puts rutile above anatase, and hcp Co above bcc."], "caution": "Some of these results are doubtful; see the notes after them.", "structure": {"cell": {"a": 4.009, "c": 9.684}, "sites": [["Ca", "2a", 0, 0, 0], ["Rh", "4d", 0, 0.5, 0.25], ["P", "4e", 0, 0, 0.3843]], "relaxed_in": "r²SCAN", "starting_structure": "a calculated one from the Materials Project"}, "values": {"sites": {"Ca": {"Vzz_1e21_V_per_m2": -0.77, "asymmetry": 0.0, "Vzz_axis": "along c", "isotope": "43Ca", "quadrupole_coupling_size_MHz": 0.76, "highest_NQR_line_MHz": 0.163}, "Rh": {"Vzz_1e21_V_per_m2": -0.57, "asymmetry": 0.0}, "P": {"Vzz_1e21_V_per_m2": 3.74, "asymmetry": 0.0}}}, "ground_state": {"method": "r²SCAN", "program": "dft", "energy_above_hull_meV_per_atom": 32, "magnetic_order": "none"}, "notes_on_the_results": {"notes": ["At Rh and P, a coarser mesh of k-points may change the gradient by up to a quarter, or by 0.04 × 10²¹ V/m² where it is small.", "The remaining notes are on the crystal's structure and ground state.", "The crystal lies 32 meV per atom above another structure of this formula, one built by analogy with a form of CaIr₂P₂, in space group P3_221."]}, "run_times": {"this_property": ["r²SCAN single point with electric field gradients, 2 runs (5 atoms): 8 s (3,087 k-points) and 11 s (4,800 k-points) on 4 vCPUs (AMD EPYC)."]}}